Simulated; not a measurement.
{"formula": "Ca4Mn3O3(BO3)3(CO3)", "space_group": "P6_3", "property": "refractive index and optical absorption", "method": {"name": "r²SCAN+U by independent particles, moved to HSE06's gap, without excitons, local fields, phonons or spin–orbit coupling", "program": "dft", "known_error": "We have no test on magnets, and in our tests on 54 other crystals with direct gaps over 1.2 eV, it missed the refractive index measured below the gap by 3% on average."}, "notes": ["In a magnet one shift for all transitions is crude, and those within an ion's own shell, which colour many such crystals, are missing.", "The onsets share the error of HSE06's gap. In our tests on 44 magnetic insulators of 3d metals, HSE06 missed the measured gap, mostly an edge of absorption, by 0.7 eV on average, and was usually too wide.", "The remaining notes are on the crystal's structure and ground state.", "In our tests on oxides, the gap in r²SCAN with a U missed measured ones by 0.5 eV on average, and was about as often too wide as too narrow.", "r²SCAN+U can choose the wrong magnetic order, or give one to a crystal that really has none."], "values": {"refractive_index_at_long_wavelengths": 1.83, "electronic_permittivity": 3.35, "refractive_index_at_589_nm": 1.87, "refractive_index_at_589_nm_by_polarisation": {"across c": 1.86, "along c": 1.9}, "birefringence_at_long_wavelengths": 0.038, "birefringence_at_589_nm": 0.045, "abbe_number": 27, "onset_of_direct_absorption_at_1_per_μm_eV": 3.56, "onset_above_band_gap_eV": 0.22, "onset_of_direct_absorption_at_10_per_μm_eV": 4.04, "direct_absorption_at_589_nm_per_μm": 0, "efficiency_of_an_ideal_solar_cell_0.5_μm_thick_by_direct_absorption_percent": 1.0}, "measured": ["Measured: refractive index 2.02 (gaudefroyite, at 589 nm, along c).", "Measured: refractive index 1.81 (gaudefroyite, at 589 nm, in the basal plane)."], "structure": {"cell": {"a": 10.61, "c": 5.897}, "sites": [["Ca", "2b", "1/3", "2/3", 0], ["Ca", "6c", 0.132, 0.3017, 0.0039], ["Mn", "6c", 0.0007, 0.5003, 0.7529], ["B", "6c", 0.2175, 0.4482, 0.5029], ["C", "2a", 0, 0, 0.1851], ["O", "6c", 0.0521, 0.1386, 0.6812], ["O", "6c", 0.0835, 0.6848, 0.5006], ["O", "6c", 0.0935, 0.6206, 0.0035], ["O", "6c", 0.1675, 0.4697, 0.2976], ["O", "6c", 0.1711, 0.4737, 0.7083]], "relaxed_in": "r²SCAN+U (U = 1.7 eV on Mn)", "starting_structure": "a calculated one from the Materials Project"}, "ground_state": {"method": "r²SCAN+U", "program": "dft", "energy_above_hull_meV_per_atom": 0, "magnetic_order": "ferromagnetic"}, "notes_on_the_results": {"notes": ["Every transition is moved up by 1.56 eV, which makes the least direct gap 3.52 eV, as in HSE06. The band gap in HSE06 is 3.34 eV, and without phonons nothing is absorbed between the two.", "The transition across r²SCAN+U's least direct gap, at K, is weak: its Kane energy 2|p|²/m is 0.05 eV, as a mean over polarisations (0.00 across c and 0.16 along c). The first transition at that point whose mean Kane energy is 1 eV or more lies 2.04 eV higher.", "The polarisations' onsets lie close together: their spread, from where one reaches 1 per μm to where all do, is 0.06 eV.", "Up to 11 eV, the mean ε₂, smoothed, has peaks of 0.77 at 4.1 eV, 2.0 at 5.2 eV, 2.6 at 8.2 eV and 3.1 at 9.5 eV."]}, "run_times": {"this_property": ["HSE06 single point with band energies (52 atoms, 16 k-points, bands at 3 k-points, spin-polarised): 2.3 min on 32 vCPUs (AMD EPYC).", "r²SCAN+U single point with independent-particle optics, 2 runs (52 atoms, 112 k-points, spin-polarised): 3.1 min (1 k-point for the optics, 139 empty bands) and 76 min (204 empty bands) on 16 vCPUs (AMD EPYC).", "Together these used 22 vCPU-hours."]}}